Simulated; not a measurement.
{"formula": "Ta2Co2RuIrZn2", "space_group": "P-4m2", "property": "magnetic ground state among collinear orders", "method": {"name": "r²SCAN", "program": "dft", "known_error": "On metals of V to Ni other than oxides and halides in our tests, it told rightly whether a magnet has a net moment or is an antiferromagnet in 82 of 96, made strong magnets' net moments 14% too large on average, and gave moments to 13 of 22 that have no magnetic order. Its competing phases and elements may have used any of our builds. Put on one zero, their energies agreed within 0.13 meV per atom in nine of ten, but about one magnetic run in fifty ended in another state."}, "notes": ["The moments are spins alone, and a site's is that within a sphere whose radius is about 0.4 of its atom's shortest bond.", "A label such as Co1 counts that element's sites, in the structure's order.", "The values with spin–orbit coupling rest on a further run, with no atom moved and the spins started along c. All the others leave it out.", "Moments that are too large can reverse the polarisation's sign, as they do in iron.", "r²SCAN puts the magnetic metals Cr, Fe and Co too low in energy beside many of their compounds, so one that has been made can seem unstable, most of all where that element is among its competing phases.", "In our tests r²SCAN made most magnetic metals' net moments too large, a few by over half. A weak moment can be several times too large, and even a large one may not be real."], "caution": "Some of these results are doubtful; see the notes after them.", "values": {"magnetic_order": "ferrimagnetic", "kind_of_order_is_decided_in_this_method": false, "net_moment_μB_per_formula_unit": 0.07, "magnetisation_T": 0.008, "site_moments_μB": {"Co1": -1.23, "Co2": 1.33, "Ru": -0.2, "Ir": 0.13}, "spin_polarisation_at_fermi_level_percent": -16, "with_spin_orbit": {"sizes_of_spin_moments_μB": {"Co": {"from": 1.22, "to": 1.33}, "Ru": 0.19}, "net_spin_moment_μB_per_formula_unit": 0.13}, "without_it_on_the_same_k_points": {"sizes_of_spin_moments_μB": {"Co": {"from": 1.22, "to": 1.33}, "Ru": 0.19}, "net_spin_moment_μB_per_formula_unit": 0.13}, "list_of_orders": [{"order": "spins opposed in all of the Co1–Co1 pairs at 4.27 Å, all of the Co2–Co2 pairs at 4.27 Å, half of the Co1–Co2 pairs at 4.29 Å and none of the Co1–Co1 pairs at 6.09 Å", "energy_meV_per_magnetic_atom": -56}, {"order": "the ground state's order (spins opposed in none of the Co1–Co1 pairs at 4.27 Å, none of the Co2–Co2 pairs at 4.27 Å, all of the Co1–Co2 pairs at 4.29 Å and none of the Co1–Co1 pairs at 6.09 Å)", "energy_meV_per_magnetic_atom": -54}, {"order": "spins opposed in all of the Co1–Co1 pairs at 4.27 Å, none of the Co2–Co2 pairs at 4.27 Å, half of the Co1–Co2 pairs at 4.29 Å and none of the Co1–Co1 pairs at 6.09 Å", "energy_meV_per_magnetic_atom": -41}, {"order": "parallel spins (1.0 μB on Co)", "energy_meV_per_magnetic_atom": 0}]}, "structure": {"cell": {"a": 4.29, "c": 6.04}, "sites": [["Ta", "2g", 0, 0.5, 0.2479], ["Co", "1a", 0, 0, 0], ["Co", "1c", 0.5, 0.5, 0.5], ["Ru", "1b", 0.5, 0.5, 0], ["Ir", "1d", 0, 0, 0.5], ["Zn", "2g", 0, 0.5, 0.7523]], "relaxed_in": "r²SCAN", "starting_structure": "a calculated one from the Open Quantum Materials Database"}, "ground_state": {"method": "r²SCAN", "program": "dft", "energy_above_hull_meV_per_atom": 36}, "notes_on_the_results": {"notes": ["Another order lies about as low in the rougher runs, and the net moment is small, so the kind of order isn't decided.", "By their coarse meshes of k-points, the list's energies can be several meV off.", "The polarisation is averaged over about 0.1 eV, and is negative since it favours the minority spin.", "Spins are opposed in all of the Co1–Co2 pairs at 4.28 Å and in none of the Co1–Co1 pairs at 4.29 Å.", "This is the lowest state found from ten collinear starts. The list's distances and energies, per Co, are from rougher runs with fewer k-points, on the structure relaxed from parallel spins. With the two compared states relaxed and with the full k-points, this state lies 58 meV per Co below parallel spins. The order that is lowest in the list ends 2.3 meV per Co above this one. The list leaves out further states, from −0.4 up."]}}